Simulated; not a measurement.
{"formula": "Ba2GaSe4", "space_group": "P2_1/m", "property": "Bader charges", "method": {"name": "r²SCAN+rVV10, with Bader's analysis of the density", "program": "our DFT code", "known_error": "In our tests on over 100 crystals, our DFT code's and VASP's mean charges of an element differed by 0.01 e in the median, and by about 0.3 e at most, in perchlorates, where our DFT code's match a calculation with all the electrons."}, "notes": ["Sites are numbered by element in the order of the structure's list, and are given only where an element's atoms differ by 0.05 e or more.", "A Bader charge is not an oxidation state: in a salt it's usually smaller, and in an alloy it also counts how the atoms share the space.", "Our own script averages the atoms' charges, and gives any maximum of the density on a bond between two like atoms of a non-metal or metalloid to those atoms.", "Electrons between the atoms, as in an electride, count as an atom's unless the density has a maximum there."], "caution": "The crystal's structure or ground state is in some doubt; see the notes after the results.", "values": {"mean_charges_e": {"Ba": 1.46, "Ga": 1.0, "Se": -0.98}, "charges_of_unlike_sites_e": {"Se1": -1.09, "Se2": -1.13, "Se3": -0.85}, "mean_basin_volumes_Å3": {"Ba": 26.9, "Ga": 14.0, "Se": 35.1}}, "structure": {"cell": {"a": 7.438, "b": 6.273, "c": 9.374, "beta": 107.97}, "sites": [["Ba", "2e", 0.2127, 0.25, 0.4276], ["Ba", "2e", 0.2699, 0.25, 0.9457], ["Ga", "2e", 0.7471, 0.25, 0.8061], ["Se", "2e", 0.8895, 0.25, 0.069], ["Se", "2e", 0.9258, 0.25, 0.6344], ["Se", "4f", 0.5077, 0.013, 0.269]], "relaxed_in": "r²SCAN+rVV10", "starting_structure": "a calculated one from the Alexandria database"}, "ground_state": {"method": "r²SCAN+rVV10", "program": "our DFT code", "energy_above_hull_meV_per_atom": 35, "magnetic_order": "none"}, "notes_on_the_results": {"notes": ["The remaining notes are on the crystal's structure and ground state.", "The crystal lies 35 meV per atom above another structure of this formula, one from the Materials Project in space group P2_1/c."]}, "run_times": {"this_property": ["Our DFT code, r²SCAN+rVV10 single point with Bader charges (14 atoms, 216 k-points): 28 s on 16 vCPUs (AMD EPYC)."]}}